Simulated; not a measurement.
{"formula": "Ho2MgSe4", "space_group": "Fd-3m", "property": "electric field gradients and quadrupole couplings", "method": {"name": "r²SCAN+rVV10", "program": "our DFT code", "known_error": "In our tests on 74 crystals, 83 quadrupole couplings of various elements lay typically 10% from the measured ones, and within 25% four times in five, though small ones can be far off."}, "notes": ["The gradients are for atoms at rest. Vzz is the tensor's principal value of largest size.", "The remaining notes are on the crystal's structure and ground state.", "Ho is calculated as trivalent, with its 4f electrons held in the core, so their moment and levels are left out. Its PAW file is pslibrary's, regenerated with an added f projector that was set by agreement with VASP.", "The gap in r²SCAN+rVV10 is typically 20 to 30% too narrow, by our tests."], "caution": "The crystal's structure or ground state is in some doubt; see the notes after the results.", "values": {"sites": {"Ho": {"Vzz_1e21_V_per_m2": null}, "Mg": {"Vzz_1e21_V_per_m2": 0.0}, "Se": {"Vzz_1e21_V_per_m2": 6.56, "asymmetry": 0.0, "Vzz_axis": "along ⟨111⟩ (towards a neighbouring Mg)"}}}, "structure": {"origin_choice": 2, "cell": {"a": 11.526}, "sites": [["Ho", "16c", 0, 0, 0], ["Mg", "8b", 0.375, 0.375, 0.375], ["Se", "32e", 0.2455, 0.2455, 0.2455]], "relaxed_in": "r²SCAN+rVV10", "starting_structure": "a calculated one from the Materials Project"}, "ground_state": {"method": "r²SCAN+rVV10", "program": "our DFT code", "energy_above_hull_meV_per_atom": 6, "magnetic_order_without_4f_moments": "none"}, "notes_on_the_results": {"notes": ["In 10²¹ V/m², Vzz comes out as +1.4 (asymmetry 0.00) at Ho. That isn't given as a value, since the 4f electrons are frozen as a round shell, which leaves out their own gradient.", "Among the atoms of Se, Vzz lies along 4 different directions.", "By Löwdin's projections, Se's p orbital along the axis of Vzz holds 1.64 electrons, and the two across it 1.65 each on average. These counts move charge from anions to cations, so they compare only between sites with like neighbours, and to about 0.03 electron. In our tests an imbalance of under 0.2 electron followed the gradient poorly.", "The remaining notes are on the crystal's structure and ground state.", "Learned potentials relaxed some other structures of this formula and put them higher, and DFT didn't calculate them, so one may still be lower."]}, "run_times": {"this_property": ["Our DFT code, r²SCAN+rVV10 single point with electric field gradients (14 atoms, 5×5×5 k-mesh): 18 s on 4 vCPUs (AMD EPYC).", "Our DFT code, r²SCAN+rVV10 single point (14 atoms, 5×5×5 k-mesh): 25 s on 4 vCPUs (AMD EPYC).", "Together these used 2.9 vCPU-minutes."]}}